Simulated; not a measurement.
{"formula": "La5Ge2C2", "space_group": "Pbam", "property": "a calculation that gave no result", "of": {"calculation": "a search for hops in a learned potential", "settings": {"ion": "La", "by": "interstitial"}}, "method": {"name": "a search for hops in a learned potential, for the crystal as relaxed in r²SCAN", "program": "UPET 0.3.1, and the DFT code"}, "notes": ["The remaining notes are on the crystal's structure and ground state.", "r²SCAN can give a metal moments that are too large, or that the real one lacks, and can choose the wrong order."], "caution": "The crystal's structure or ground state is in some doubt; see the notes after the results.", "structure": {"cell": {"a": 8.242, "b": 12.995, "c": 4.321}, "sites": [["La", "2a", 0, 0, 0], ["La", "4g", 0.1768, 0.289, 0], ["La", "4h", 0.1648, 0.5623, 0.5], ["Ge", "4h", 0.0417, 0.8281, 0.5], ["C", "4g", 0.0422, 0.4542, 0]], "relaxed_in": "r²SCAN", "starting_structure": "a measured one from the Crystallography Open Database"}, "ground_state": {"method": "r²SCAN", "program": "dft", "energy_above_hull_meV_per_atom": 0, "magnetic_order": "antiferromagnetic"}, "notes_on_the_results": {"notes": ["No barrier is given for interstitial La, since the search in the learned potential failed to reach the saddle of a hop that may decide the barrier. So DFT had no sound path to calculate. The search ran in the learned potential PET-OMat, in a supercell of 72 atoms that repeats every 11.9 Å, with the crystal's lattice held. The interstitial and its saddles were then relaxed again in a cell of 288 atoms (21.0 Å), whose energies are given. The interstitial can rest in several forms. The lowest turned up only along one of the paths, and is a pair of La atoms 3.16 Å apart that share one La3 site (1 atom of C has moved 1.2 Å). Form A, which is 0.25 eV higher, is at (0.42, 0.12, 0.00), with 2 C at 2.60 to 2.63 Å, 2 Ge at 3.30 Å and 4 La at 2.94 to 3.18 Å (1 atom of C has moved 1.3 Å). Form B, which is 0.27 eV higher, is a pair of La atoms 3.13 Å apart that share one La2 site (2 atoms of C have moved up to 1.9 Å). Form C, which is 0.33 eV higher, is at (0.11, 0.35, 0.50), with 2 C at 2.62 Å, 2 Ge at 2.96 to 3.05 Å and 4 La at 2.98 to 3.15 Å. Form D, which is 0.69 eV higher, is a pair of La atoms 2.99 Å apart that share one La1 site. Energies are counted from the interstitial's lowest form. The interstitial's lowest hops are one from form A to form B, in which 2 atoms move together, by 1.49 and 1.01 Å, with its saddle at 0.34 eV in the smaller cell; one from form C to form C, in which 2 atoms move together, by 2.37 and 2.37 Å, at 0.68 eV in the smaller cell; one from form B to form D, in which 3 atoms move, but not in step, by 3.70, 1.49 and 1.43 Å, at 0.71 eV in the smaller cell; one from form A to form B, in which 3 atoms move, but not in step, by 2.82, 2.38 and 1.65 Å, at 0.73 eV in the smaller cell; one from form A to form D, in which 3 atoms move together, by 2.44, 2.39 and 1.43 Å, at 0.73 eV in the smaller cell. A saddle that is given only for the smaller cell couldn't be followed into the larger. Of 40 candidate hops, 14 were followed to a saddle. The search dropped 2 of the 40 beforehand, for lying over about 5 eV halfway or for sliding to another resting place. As the potential relaxes them, without DFT, the hops that it followed to a saddle cross the crystal along c at 0.68 eV, which is at best an upper limit. That figure doesn't count as a value. Halfway along, and roughly relaxed by the potential in the smaller cell, one hop whose saddle wasn't reached lies at 0.51 eV. The search broke down there, so that is no result. Every barrier, place, length and energy here, but the perfect crystal's, comes from structures that the learned potential relaxed and DFT didn't. Fixed settings of the search for hops, unless a run says otherwise: BFGS relaxes the defect's forms to 0.015 eV/Å or for 150 steps, whichever comes first. Each hop is first relaxed halfway along, in up to 5 of the roomiest ways past the atoms in between. Only hops that may bear on a barrier, and a few more, get a band, by one of those ways. Another way gets one only if its middle lies below that band's top, so a lower way can be missed. A band starts with 5 to 9 images between its ends, and has springs of 1 eV/Å² and the improved tangent. FIRE moves it to 0.3 eV/Å or for 25 steps, and then, with its top image climbing and looser limits for the others, to 0.04 eV/Å or for 80 steps. A band that passes a resting place is split there. A top image that hasn't settled is then moved on its own, by BFGS. A hop is given up if its ends relax to other places, if over 0.12 eV/Å is left on its top image, or if an atom jumps over 2.2 Å between images. In a larger cell BFGS relaxes each form and saddle to 0.01 eV/Å or for 110 steps, with a saddle kept from moving along its unstable mode, or along its band if none is found. It counts as lost there if its fastest atom's distance to one of its 4 nearest neighbours changes by over 0.3 Å. Any band still running 120 minutes into the search is stopped, and so is any relaxation at 180 minutes. Fixed settings of the denser bands in PET-OMat: up to 12 hops that still have no saddle, and may decide the easiest path or the barrier that was asked for, get such bands from two starts, and keep the lower. Those have 7 to 35 images between their ends, whatever number the run has set, and springs of 5 eV/Å². FIRE moves them whole for up to 250 steps, and only then do their top images climb, by BFGS. They are given up 220 minutes into the search, and in this potential the search's other two limits on time are 180 minutes longer than usual. Within one search, any second potential only recalculates the energies, with no atom moved, and its figures aren't given here.", "The remaining notes are on the crystal's structure and ground state.", "Its volume ends 6% smaller and its cell's a ends 7% shorter than in the measured structure from which it began, which is beyond the usual error."]}, "run_times": {"this_calculation": ["The learned potential PET-OMat, relaxations and nudged elastic bands for an interstitial's hops, then single points of the smaller cell in MACE-MPA-0 (73 atoms, at least 14 paths, minima and saddles relaxed again with 289 atoms): 1.9 h on 16 vCPUs (Intel Xeon)."]}}